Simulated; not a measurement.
{"formula": "MgMn2AsO4", "space_group": "C2/c", "property": "band gap", "method": {"name": "HSE06, without phonons or spin–orbit coupling", "program": "dft", "known_error": "In our tests on eight chalcogenides of divalent manganese, HSE06 missed the measured gap by 0.3 eV on average, and was about 1 eV too narrow in the one oxide."}, "notes": ["Those differ slightly, which adds to the error of any difference between the runs, and can by itself fail a check.", "HSE06 can hold up moments and open a false gap in a compound that is really a metal, as many with one d electron or a mixed valence are.", "Coordinates of k are in the reciprocal axes of the conventional cell.", "The remaining notes are on the crystal's structure and ground state.", "r²SCAN+U can choose the wrong magnetic order, or give one to a crystal that really has none."], "caution": "The crystal's structure or ground state is in some doubt; see the notes after the results.", "structure": {"cell": {"a": 8.346, "b": 8.669, "c": 6.262, "beta": 125.02}, "sites": [["Mg", "4c", 0.25, 0.25, 0], ["Mn", "4a", 0, 0, 0], ["Mn", "4d", 0.25, 0.25, 0.5], ["As", "4b", 0, 0.5, 0], ["O", "8f", 0.001, 0.2536, -0.0042], ["O", "8f", 0.2098, 0.0096, 0.9025]], "relaxed_in": "r²SCAN+U (U = 1.7 eV on Mn)", "starting_structure": "a calculated one from the Alexandria database"}, "values": {"band_gap_eV": 0.12, "gap_type": "direct", "valence_top_at": "zone-boundary point k = (1, 0, −0.5)", "conduction_bottom_at": "zone-boundary point k = (1, 0, −0.5)", "least_direct_gap_eV": 0.12, "sizes_of_the_largest_moments_within_atomic_spheres_μB": {"Mn": 4.18}}, "ground_state": {"method": "r²SCAN+U", "program": "dft", "energy_above_hull_meV_per_atom": 378, "band_gap_eV": 0.0, "magnetic_order": "antiferromagnetic"}, "notes_on_the_results": {"notes": ["The remaining notes are on the crystal's structure and ground state.", "The crystal comes out as a metal with its U, which suits insulators: a U favours moments, and an order of charges or orbitals that would open a gap can be missed."]}, "run_times": {"this_property": ["HSE06 single point with band energies, 3 runs (16 atoms, 80 k-points, spin-polarised): from 2.2 min (bands at 6 k-points) to 2.5 min (bands at 5 k-points) on 16 vCPUs (AMD EPYC), summing to 6.9 min.", "PBEsol+U single point, 2 runs (16 atoms, 16 k-points, spin-polarised): 11 to 15 s each on 4 vCPUs (AMD EPYC).", "PBEsol+U search for the lowest filling of the orbitals (16 atoms, 16 k-points, spin-polarised, light settings): 10 s on 4 vCPUs (AMD EPYC).", "HSE06 single point with band energies (16 atoms, 80 k-points, bands at 7 k-points, spin-polarised): 9.2 min on 16 vCPUs (AMD EPYC).", "Together these used 4.3 vCPU-hours."]}}